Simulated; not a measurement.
{"formula": "Mg2VO4", "space_group": "I4_1/amd", "property": "band gap", "method": {"name": "HSE06, without phonons or spin–orbit coupling", "program": "dft", "known_error": "In our tests on seven magnetic oxides of Ti or V, HSE06's gap was 0.9 to 2.2 eV wider than the measured one."}, "notes": ["HSE06's band edges were sought on its k-mesh, at points where the ground state's bands lie at or near their edges, and where its own levels pointed to a narrower gap. So a place that symmetry doesn't fix is usually taken from those bands, and is only rough.", "HSE06 can hold up moments and open a false gap in a compound that is really a metal, as many with one d electron or a mixed valence are.", "Coordinates of k are in the reciprocal axes of the conventional cell.", "The remaining notes are on the crystal's structure and ground state.", "A real form can lie above another if it is made at high pressure or temperature. DFT can also misrank two forms, as r²SCAN puts rutile above anatase, and hcp Co above bcc.", "r²SCAN+U can choose the wrong magnetic order, or give one to a crystal that really has none.", "A U can give moments to a compound with one d electron that really has none, as it does the metal SrVO₃, and VO₂, whose ions really pair."], "caution": "The crystal's structure or ground state is in some doubt; see the notes after the results.", "values": {"band_gap_eV": 2.37, "gap_type": "direct", "valence_top_at": "near k = (0, 0, 0.74)", "conduction_bottom_at": "near k = (0, 0, 0.74)", "least_direct_gap_eV": 2.37, "sizes_of_the_largest_moments_within_atomic_spheres_μB": {"V": 0.76}}, "structure": {"origin_choice": 2, "cell": {"a": 5.84, "c": 8.467}, "sites": [["Mg", "8c", 0, 0, 0], ["V", "4b", 0, 0.25, 0.375], ["O", "16h", 0, 0.0018, 0.2454]], "relaxed_in": "r²SCAN+U (U = 1 eV on V)", "starting_structure": "a calculated one from the Materials Project"}, "ground_state": {"method": "r²SCAN+U", "program": "dft", "energy_above_hull_meV_per_atom": 43, "band_gap_eV": 0.7, "magnetic_order": "ferromagnetic", "kind_of_order_is_decided_in_this_method": false}, "notes_on_the_results": {"notes": ["Both edges belong to the majority spin.", "The remaining notes are on the crystal's structure and ground state.", "Another structure of this formula, one built by analogy in space group Imma, lies 29 meV per atom below the crystal.", "The magnetic order is undecided, since the lowest states are too close to rank with confidence.", "The gap depends on the order: in r²SCAN+U and on the same k-points, another state, with opposed spins and no net moment, has a gap that is 0.11 eV wider."]}, "run_times": {"this_property": ["HSE06 single point with band energies (14 atoms, 75 k-points, bands at 3 k-points, spin-polarised): 71 s on 16 vCPUs (Intel Xeon)."]}}